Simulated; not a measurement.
{"formula": "La15GdO24", "space_group": "C2", "property": "electric field gradients and quadrupole couplings", "method": {"name": "r²SCAN", "program": "dft", "known_error": "In our tests on 74 crystals, none a known magnet or with a U, 83 quadrupole couplings lay typically 10% from the measured ones, but small ones can be far off, and in four salts with nearly degenerate d orbitals Fe's Mössbauer splittings were mostly 1.6 to 3 times too large."}, "notes": ["The gradients are for atoms at rest. Vzz is the tensor's principal value of largest size. A coupling is the size of eQVzz/h, for the isotope's tabulated quadrupole moment Q (Stone, IAEA, INDC(NDS)-0833, 2021). A site's number counts its element's sites in the structure's order.", "Spin–orbit coupling is left out, which can move the gradients at and beside Gd. In our tests it moved some heavy elements' by next to nothing, and Bi's in Bi₂Se₃ by over half.", "The gradient at Gd is less sure than the known error says: in our tests on three metals, Gd's was 0.4 to 1.6 times the measured one.", "The gradients are those of the magnetic state, whose order, uneven filling of the orbitals or slight distortion can give a site a gradient or an asymmetry that the structure's symmetry forbids. Where it makes a site's atoms differ, the largest is given. An NQR line leaves out the hyperfine field of that order, which would split it.", "The remaining notes are on the crystal's structure and ground state.", "The gap in r²SCAN is typically 20 to 30% too narrow, by our tests.", "r²SCAN can choose the wrong magnetic order, or give one to a crystal that really has none."], "caution": "Some of these results are doubtful; see the notes after them.", "values": {"sites": {"La1": {"Vzz_1e21_V_per_m2": -11.1, "asymmetry": 0.29, "Vzz_axis": "at 77° to its shortest bond (to O)", "isotope": "139La", "quadrupole_coupling_size_MHz": 55.3, "highest_NQR_line_MHz": 11.7}, "La2": {"Vzz_1e21_V_per_m2": -12.2, "asymmetry": 0.45, "Vzz_axis": "at 45° to its shortest bond (to O)", "isotope": "139La", "quadrupole_coupling_size_MHz": 61.0, "highest_NQR_line_MHz": 12.8}, "La3": {"Vzz_1e21_V_per_m2": -12.6, "asymmetry": 0.47, "Vzz_axis": "at 45° to its shortest bond (to O)", "isotope": "139La", "quadrupole_coupling_size_MHz": 63.0, "highest_NQR_line_MHz": 13.2}, "La4": {"Vzz_1e21_V_per_m2": 25.8, "asymmetry": 0.08, "Vzz_axis": "at 64° to its shortest bond (to O)", "isotope": "139La", "quadrupole_coupling_size_MHz": 128, "highest_NQR_line_MHz": 27.5}, "La5": {"Vzz_1e21_V_per_m2": 24.5, "asymmetry": 0.1, "Vzz_axis": "at 63° to its shortest bond (to O)", "isotope": "139La", "quadrupole_coupling_size_MHz": 122, "highest_NQR_line_MHz": 26.1}, "La6": {"Vzz_1e21_V_per_m2": -11.5, "asymmetry": 0.49, "Vzz_axis": "at 78° to its shortest bond (to O)", "isotope": "139La", "quadrupole_coupling_size_MHz": 57.4, "highest_NQR_line_MHz": 12.0}, "La7": {"Vzz_1e21_V_per_m2": -11.9, "asymmetry": 0.45, "Vzz_axis": "at 41° to its shortest bond (to O)", "isotope": "139La", "quadrupole_coupling_size_MHz": 59.2, "highest_NQR_line_MHz": 12.4}, "La8": {"Vzz_1e21_V_per_m2": -13.5, "asymmetry": 0.29, "Vzz_axis": "at 41° to its shortest bond (to O)", "isotope": "139La", "quadrupole_coupling_size_MHz": 67.3, "highest_NQR_line_MHz": 14.3}, "La9": {"Vzz_1e21_V_per_m2": -13.0, "asymmetry": 0.39, "Vzz_axis": "at 44° to its shortest bond (to O)", "isotope": "139La", "quadrupole_coupling_size_MHz": 64.8, "highest_NQR_line_MHz": 13.7}, "Gd": {"Vzz_1e21_V_per_m2": -10.6, "asymmetry": 0.14, "isotope": "155Gd", "quadrupole_coupling_size_MHz": 327, "highest_NQR_line_MHz": 164}, "O1": {"Vzz_1e21_V_per_m2": -1.07, "asymmetry": 0.67, "isotope": "17O", "quadrupole_coupling_size_MHz": 0.664, "highest_NQR_line_MHz": 0.186}, "O2": {"Vzz_1e21_V_per_m2": -0.97, "asymmetry": 0.82, "isotope": "17O", "quadrupole_coupling_size_MHz": 0.599, "highest_NQR_line_MHz": 0.163}, "O3": {"Vzz_1e21_V_per_m2": -0.95, "asymmetry": 0.76, "isotope": "17O", "quadrupole_coupling_size_MHz": 0.585, "highest_NQR_line_MHz": 0.161}, "O4": {"Vzz_1e21_V_per_m2": 0.93, "asymmetry": 0.99, "isotope": "17O", "quadrupole_coupling_size_MHz": 0.579, "highest_NQR_line_MHz": 0.153}, "O5": {"Vzz_1e21_V_per_m2": 1.15, "asymmetry": 0.93, "isotope": "17O", "quadrupole_coupling_size_MHz": 0.712, "highest_NQR_line_MHz": 0.191}, "O6": {"Vzz_1e21_V_per_m2": 1.02, "asymmetry": 0.77, "isotope": "17O", "quadrupole_coupling_size_MHz": 0.632, "highest_NQR_line_MHz": 0.174}, "O7": {"Vzz_1e21_V_per_m2": -1.0, "asymmetry": 0.92, "isotope": "17O", "quadrupole_coupling_size_MHz": 0.616, "highest_NQR_line_MHz": 0.165}, "O8": {"Vzz_1e21_V_per_m2": -0.95, "asymmetry": 0.68, "isotope": "17O", "quadrupole_coupling_size_MHz": 0.585, "highest_NQR_line_MHz": 0.163}, "O9": {"Vzz_1e21_V_per_m2": -1.2, "asymmetry": 0.12, "isotope": "17O", "quadrupole_coupling_size_MHz": 0.744, "highest_NQR_line_MHz": 0.223}, "O10": {"Vzz_1e21_V_per_m2": -1.0, "asymmetry": 0.71, "isotope": "17O", "quadrupole_coupling_size_MHz": 0.619, "highest_NQR_line_MHz": 0.172}, "O11": {"Vzz_1e21_V_per_m2": -1.01, "asymmetry": 0.51, "isotope": "17O", "quadrupole_coupling_size_MHz": 0.628, "highest_NQR_line_MHz": 0.18}, "O12": {"Vzz_1e21_V_per_m2": -0.98, "asymmetry": 0.59, "isotope": "17O", "quadrupole_coupling_size_MHz": 0.607, "highest_NQR_line_MHz": 0.172}}}, "structure": {"cell": {"a": 16.01, "b": 11.339, "c": 11.338, "beta": 134.86}, "sites": [["La", "2a", 0, 0.0005, 0], ["La", "2a", 0, 0.5, 0], ["La", "2b", 0, 0.5573, 0.5], ["La", "4c", 0.0006, 0.2776, 0.7494], ["La", "4c", 0.0019, 0.7813, 0.7497], ["La", "4c", 0.2198, 0.0301, 0.4716], ["La", "4c", 0.2222, 0.5286, 0.973], ["La", "4c", 0.2493, 0.2775, 0.7768], ["La", "4c", 0.2484, 0.7808, 0.7193], ["Gd", "2b", 0, 0.0606, 0.5], ["O", "4c", 0.0974, 0.9126, 0.4916], ["O", "4c", 0.1025, 0.1506, 0.2134], ["O", "4c", 0.1024, 0.4068, 0.7128], ["O", "4c", 0.1022, 0.6507, 0.9911], ["O", "4c", 0.1256, 0.1346, 0.769], ["O", "4c", 0.129, 0.4184, 0.2776], ["O", "4c", 0.1282, 0.6415, 0.4794], ["O", "4c", 0.1289, 0.9182, 0.9823], ["O", "4c", 0.1348, 0.1758, 0.5162], ["O", "4c", 0.1394, 0.3799, 0.0175], ["O", "4c", 0.1405, 0.6762, 0.7617], ["O", "4c", 0.14, 0.8804, 0.2638]], "relaxed_in": "r²SCAN", "starting_structure": "a guess, made by putting other elements into another crystal's structure, and relaxing or resizing it with learned potentials"}, "ground_state": {"method": "r²SCAN", "program": "dft", "energy_above_hull_meV_per_atom": 5, "magnetic_order": "ferromagnetic", "kind_of_order_is_decided_in_this_method": false}, "notes_on_the_results": {"notes": ["Where the asymmetry is near 1, Vzz's sign and axis say little.", "The remaining notes are on the crystal's structure and ground state.", "The magnetic order is undecided, since the lowest states are too close to rank with confidence. The spins lie 9.8 Å or more apart and hardly couple, so they would be paramagnetic at all but the lowest temperatures."]}, "run_times": {"this_property": ["r²SCAN single point with electric field gradients (40 atoms, 4×4×4 k-mesh, spin-polarised): 3.1 min on 16 vCPUs (AMD EPYC)."]}}